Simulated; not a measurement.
{"formula": "HfCoIrZn", "space_group": "F-43m", "property": "magnetic ground state among collinear orders", "method": {"name": "r²SCAN", "program": "dft", "known_error": "On metals of V to Ni other than oxides and halides in our tests, it told rightly whether a magnet has a net moment or is an antiferromagnet in 82 of 96, made strong magnets' net moments 14% too large on average, and gave moments to 13 of 22 that have no magnetic order. Its competing phases and elements may have used any of our builds. Put on one zero, their energies agreed within 0.13 meV per atom in nine of ten, but about one magnetic run in fifty ended in another state."}, "notes": ["The moments are spins alone, and a site's is that within a sphere whose radius is about 0.4 of its atom's shortest bond.", "The values with spin–orbit coupling rest on a further run, with no atom moved and the spins started along c. All the others leave it out.", "r²SCAN puts the magnetic metals Cr, Fe and Co too low in energy beside many of their compounds, so one that has been made can seem unstable, most of all where that element is among its competing phases.", "Plain r²SCAN's moments in the antiferromagnetic metals that we tested were about right where the measured ones are large, but 1 to 2 μB too high where those are about 2 μB or less. Plain r²SCAN also gives moments, small or large, to many metals that have no magnetic order."], "caution": "Some of these results are doubtful; see the notes after them.", "structure": {"cell": {"a": 6.171}, "sites": [["Hf", "4a", 0, 0, 0], ["Co", "4c", 0.25, 0.25, 0.25], ["Ir", "4d", 0.75, 0.75, 0.75], ["Zn", "4b", 0.5, 0.5, 0.5]], "relaxed_in": "r²SCAN", "starting_structure": "a calculated one from the Open Quantum Materials Database"}, "values": {"magnetic_order": "antiferromagnetic", "kind_of_order_is_decided_in_this_method": true, "net_moment_μB_per_formula_unit": 0.0, "site_moments_μB": {"Co": [1.23, -1.23]}, "with_spin_orbit": {"sizes_of_spin_moments_μB": {"Co": 1.25}}, "without_it_on_the_same_k_points": {"sizes_of_spin_moments_μB": {"Co": 1.26}}, "list_of_orders": [{"order": "the ground state's order (spins opposed in 2/3 of the Co–Co pairs at 4.36 Å and 1/3 at 6.16 Å)", "energy_meV_per_magnetic_atom": -49}, {"order": "spins opposed in 2/3 of the Co–Co pairs at 4.36 Å and none at 6.16 Å", "energy_meV_per_magnetic_atom": -40}, {"order": "spins opposed in half of the Co–Co pairs at 4.36 Å and all at 6.16 Å", "energy_meV_per_magnetic_atom": -18.9}, {"order": "parallel spins (0.9 μB on Co)", "energy_meV_per_magnetic_atom": 0}]}, "ground_state": {"method": "r²SCAN", "program": "dft", "energy_above_hull_meV_per_atom": 85}, "notes_on_the_results": {"notes": ["By their coarse meshes of k-points, the list's energies can be several meV off.", "Spins are opposed in 2/3 of the Co–Co pairs at 4.36 Å and in 1/3 at 6.17 Å.", "This is the lowest state found from five collinear starts. The list's distances and energies, per Co, are from rougher runs with fewer k-points, on the structure relaxed from parallel spins. With the two compared states relaxed and with the full k-points, this state lies 50 meV per Co below parallel spins. The list leaves out the state without moments, which lies at +43.", "In its magnetic order, a distortion strains the crystal by up to 1.0%, which is averaged out in the structure that is given."]}}